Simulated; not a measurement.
{"formula": "Ru2Si3", "space_group": "Pbcn", "property": "point defect", "of": {"defect": "B on Si's site", "site": ["Si", "8d", 0.1792, 0.0631, 0.5869]}, "method": {"name": "r²SCAN supercell at one k-point, searched from several starting structures in PBEsol, corrected for its size, and set against HSE06's band edges, with the energies of the states that are stable or nearly so from a larger supercell of 160 atoms", "program": "VASP 6.6.1, with our DFT code for the band edges and the permittivity, and pydefect 0.10.1 for the correction", "known_error": "Twenty-four acceptors' levels were 0.26 eV from measured ones on average, and mostly too deep; formation energies were 0.5 eV off for Schottky and Frenkel pairs, nearly all in halides, and a like calculation of neutral oxygen vacancies was 0.8 eV off; those tests had no larger supercell, with which 21 acceptors' error fell from 0.22 to 0.16 eV."}, "notes": ["This method can miss carriers that trap themselves on low-spin Co in its oxides, so it may miss one on Ru here, and a shallow level may in truth be deep.", "Only the nearest neighbours are listed, so longer bonds may be left out. An element's sites are numbered in the order in which the structure lists them.", "The remaining notes are on the crystal's structure and ground state.", "In an intermetallic compound, boride, carbide or silicide of a transition metal, the gap in r²SCAN can be too wide as well as too narrow."], "caution": "The crystal's structure or ground state is in some doubt; see the notes after the results.", "values": {"host_band_gap_eV": 1.09, "stable_charges": [0, -1], "transition_levels": [{"charges": "0/-1", "above_valence_band_eV": 0.0, "below_conduction_band_eV": 1.09, "kind": "shallow acceptor"}], "formation_energy_with_fermi_level_at_valence_band_top_eV": {"0": 1.56, "-1": 1.56}, "formation_energy_with_fermi_level_in_mid_gap_eV": 1.01, "growth_for_these_energies": {"favours_the_defect": "most", "chemical_potentials_from_elements_at_0_K_eV": {"B": -0.06, "Si": -0.48}, "in_equilibrium_with": ["solid Ru₂SiB₂ from Alexandria"]}}, "structure": {"cell": {"a": 11.084, "b": 8.946, "c": 5.536}, "sites": [["Ru", "4c", 0, 0.0399, 0.25], ["Ru", "4c", 0, 0.5761, 0.25], ["Ru", "8d", 0.2456, 0.1877, 0.2372], ["Si", "8d", 0.0739, 0.2062, 0.9428], ["Si", "8d", 0.1328, 0.3972, 0.3964], ["Si", "8d", 0.1792, 0.0631, 0.5869]], "relaxed_in": "r²SCAN", "starting_structure": "a calculated one from the Materials Project"}, "ground_state": {"method": "r²SCAN", "program": "our DFT code", "energy_above_hull_meV_per_atom": 0, "magnetic_order": "none"}, "notes_on_the_results": {"notes": ["Charges from +1 to −1 were calculated, in a supercell of 80 atoms whose images lie 10.5 Å apart. There, at one mean-value k-point, away from Γ, VASP relaxed 44 defect structures with PBEsol, and then, with r²SCAN, the best at each charge that the defect held. A relaxation stops, often at its first step in the second functional, once it is predicted to gain under 4 meV more in the first or 8 meV in the second, and that gain is counted. One that runs out of steps may have up to 50 meV left. The size correction (after Kumagai and Oba) uses a static permittivity of 45 to 81 by axis. Each of three sites of Si had its own search through the charges. The numbers here are for the site Si3, on which the defect costs least in r²SCAN, to within 0.05 eV, at a charge of −1.", "Aligned by the mean electrostatic potential, HSE06's valence-band top lies 0.25 eV below r²SCAN's, and its conduction-band bottom 0.15 eV above r²SCAN's, whose gap is 0.69 eV with the supercell's settings. Unless it is said below, a deep level stays put while those edges move, so its depth changes by that edge's shift.", "With r²SCAN, VASP also relaxed the states that are stable or nearly so in a larger supercell, of 160 atoms whose images lie 14.2 Å apart, and corrected them likewise. That changed their energies by 0.00 eV at −1. The results include those changes, while the structures and any other state's energy are the first cell's. Counting from the valence-band top, the first cell alone gave (0/−1) shallow, under 0.01 eV from the valence-band top by a hydrogen-like model.", "The level (0/−1) is shallow: no deeper state of its hole was found by a search that began in PBEsol, and a hydrogen-like model with a calculated band mass of 0.3 free-electron masses binds it by under 0.01 eV.", "At a charge of −1, it has 5 Ru at 2.25 to 2.77 Å and 4 Si at 2.45 to 2.77 Å, where Si had 5 Ru at 2.35 to 2.73 Å and 4 Si at 2.62 to 2.79 Å.", "The levels on the other sites are only for information, and are from r²SCAN's energies in the first supercell, counted from HSE06's valence-band top. On Si1 it costs 0.07 eV more in mid-gap, and has (0/−1) shallow, under 0.01 eV from the valence-band top by a hydrogen-like model. On Si2 it costs 0.29 eV more in mid-gap, and has (0/−1) shallow, under 0.01 eV from the valence-band top by a hydrogen-like model.", "The remaining notes are on the crystal's structure and ground state.", "Learned potentials relaxed some other structures of this formula and put them higher, and DFT didn't calculate them, so one may still be lower."]}, "run_times": {"this_property": ["Our DFT code, r²SCAN single point (40 atoms, 16 k-points): 28 s on 4 vCPUs (AMD EPYC).", "Our DFT code, HSE06 single point with band energies (40 atoms, 45 k-points, bands at 4 k-points): 5.8 min on 32 vCPUs (AMD EPYC).", "Our DFT code, r²SCAN single point with band energies (40 atoms, 32 k-points, bands at 4 k-points): 14 s on 16 vCPUs (AMD EPYC).", "Our DFT code, r²SCAN DFPT Γ-point phonons, permittivity and Born charges with their ground state (40 atoms, 90 k-points, further k-points of its own for the field's response): 9.1 min on 16 vCPUs (AMD EPYC).", "pydefect, finite-size charge corrections, 43 runs: 2 to 3 s each on 4 vCPUs, summing to 96 s.", "Its runs, timed or not, include those on the perfect crystal, and any on an element, but not those behind its hull of competing phases."]}}